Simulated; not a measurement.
{"formula": "Ni3(BO3)2", "space_group": "Pnnm", "property": "dielectric response", "method": {"name": "r²SCAN+U (U = 2.4 eV on Ni) finite displacements for the vibrations and the Born charges, by forces and Berry phases, and HSE06 perturbation theory for the electronic permittivity, at 0 K, in its magnetic order and averaged over that order's domains", "program": "dft", "known_error": "In our tests of this method on magnetic insulators in which HSE06 gave a value, most of them with a U, the electronic permittivity was typically 5% from the measured one (12 crystals, whose mean errors reached 10%), and the static one typically 7% (15, many measured at room temperature, whose mean errors reached 21%)."}, "notes": ["Perturbation theory here doesn't take r²SCAN with spin, so the electronic permittivity is HSE06's, on the same structure.", "The indices and the reflectance, at normal incidence, hold well below the gap and above the vibrations, and the polarisability is by Clausius and Mossotti's relation. A single permittivity is a mean over directions, and the single index and the reflectance follow from the mean electronic permittivity. The principal indices are listed lowest first, and the birefringence is their spread.", "Tensors have x along a and y in the plane of a and b, and a Born tensor is that of the atom at its site's listed position, with a row for each direction of the field. An element's sites are numbered in the structure's order.", "The listed frequencies are harmonic, at Γ and transverse, with each degenerate set given once. Stability away from Γ wasn't calculated.", "The remaining notes are on the crystal's structure and ground state.", "In our tests on oxides of divalent Mn or Ni, the gap in r²SCAN with a U was mostly too narrow, by up to 1.8 eV.", "r²SCAN+U can choose the wrong magnetic order, or give one to a crystal that really has none."], "structure": {"cell": {"a": 4.467, "b": 5.408, "c": 8.311}, "sites": [["Ni", "2a", 0, 0, 0], ["Ni", "4f", 0, 0.5, 0.1837], ["B", "4g", 0.4577, 0.254, 0], ["O", "4g", 0.2469, 0.6762, 0], ["O", "8h", 0.2007, 0.7019, 0.3598]], "relaxed_in": "r²SCAN+U (U = 2.4 eV on Ni)", "starting_structure": "a measured one from the Crystallography Open Database"}, "values": {"static_permittivity": 7.28, "electronic_permittivity": 3.61, "ionic_permittivity": 3.68, "refractive_index": 1.9, "principal_refractive_indices": [1.875, 1.891, 1.931], "birefringence": 0.056, "reflectance_below_the_gap": 0.096, "electronic_polarisability_Å3_per_formula_unit": 11.1, "static_permittivity_tensor": [[7.66, 0, 0], [0, 7.58, 0], [0, 0, 6.61]], "electronic_permittivity_tensor": [[3.73, 0, 0], [0, 3.58, 0], [0, 0, 3.52]], "born_charges_e": [{"site": "Ni1", "mean": 1.98, "tensor": [[2.25, 0.21, 0], [0.2, 2.32, 0], [0, 0, 1.38]]}, {"site": "Ni2", "mean": 2.19, "tensor": [[2.01, 0.02, 0], [-0.07, 2.19, 0], [0, 0, 2.36]]}, {"site": "B", "mean": 2.28, "tensor": [[3.03, 0.56, 0], [0.61, 1.45, 0], [0, 0, 2.37]]}, {"site": "O1", "mean": -1.89, "tensor": [[-2.63, -0.2, 0], [-0.2, -1.77, 0], [0, 0, -1.27]]}, {"site": "O2", "mean": -1.78, "tensor": [[-1.77, -0.04, 0.17], [0, -1.51, -0.11], [0.23, -0.1, -2.07]]}], "infrared_active_frequencies_cm-1": [130, 148, 202, 204, 207, 241, 252, 324, 334, 343, 344, 370, 373, 396, 418, 509, 602, 618, 619, 688, 693, 898, 900, 1167, 1261, 1272], "permittivity_that_each_adds": [0.02, 0.01, 0.02, 0.0, 0.05, 0.02, 0.19, 0.66, 0.76, 0.19, 0.0, 0.68, 0.06, 0.06, 0.02, 0.01, 0.02, 0.19, 0.0, 0.05, 0.13, 0.0, 0.0, 0.24, 0.28, 0.03], "other_optical_frequencies_cm-1": [150, 158, 160, 190, 203, 208, 228, 238, 276, 281, 281, 311, 315, 320, 332, 350, 358, 371, 395, 404, 415, 417, 449, 556, 585, 586, 678, 686, 765, 766, 917, 919, 1148, 1164, 1256, 1271, 1277], "highest_polar_longitudinal_frequency_cm-1": 1405}, "ground_state": {"method": "r²SCAN+U", "program": "dft", "energy_above_hull_meV_per_atom": 0, "magnetic_order": "antiferromagnetic"}, "notes_on_the_results": {"notes": ["Of the 3.68 that the ions add to the mean permittivity, 0.76 comes from the vibration at 334 cm⁻¹ (kinetic energy 48% O and 42% Ni), 0.68 from that at 370 cm⁻¹ (49% Ni and 45% O) and 0.66 from that at 324 cm⁻¹ (47% O, 39% Ni and 14% B). The lowest vibration that adds 0.1 or more is at 252 cm⁻¹ (89% Ni), and adds 0.19. The polar vibrations' mean frequency, weighted by what each adds and taken over inverse squares, is 377 cm⁻¹. That leaves out those under 241 cm⁻¹, which together add only 0.09.", "The lowest optical vibration's kinetic energy is 57% Ni and 36% O, and the highest one's 74% B and 26% O.", "The structure's symmetry forbids piezoelectricity.", "For comparison, the crystal was relaxed again and calculated wholly in PBEsol, with a U of 6.2 eV on Ni. Its volume there is 0.3% smaller. That gives a mean electronic permittivity of 3.99 and a static one of 7.82, with the lowest vibration at 129 cm⁻¹. That relaxation, and any run in PBEsol with phonons or Berry phases, count in this record's times, but not in its values."]}, "run_times": {"this_property": ["r²SCAN+U finite-difference Γ-point phonons with their ground state (44 atoms, 24 k-points, spin-polarised): 57 min on 16 vCPUs (AMD EPYC).", "r²SCAN+U single point with Berry-phase polarisation, 34 runs (44 atoms, 45 k-points, spin-polarised): 99 s to 5.5 min each on 16 vCPUs (AMD EPYC), summing to 2.6 h.", "HSE06 single point (44 atoms, 9 k-points, spin-polarised): 37 s on 16 vCPUs (AMD EPYC).", "HSE06 DFPT permittivity and Born charges with their ground state (44 atoms, 9 k-points, spin-polarised): 21 min on 32 vCPUs (AMD EPYC).", "PBEsol+U single point, 2 runs (44 atoms, spin-polarised): 11 s (24 k-points) and 24 s (120 k-points) on 16 vCPUs (AMD EPYC).", "PBEsol+U relaxation (44 atoms, 24 k-points, spin-polarised, 6 steps): 16 s on 16 vCPUs (AMD EPYC).", "PBEsol+U single point with band energies, 3 runs (44 atoms, 120 k-points, spin-polarised): from 22 s (bands at 15 k-points) to 55 s (bands at 71 k-points) on 16 vCPUs (AMD EPYC), summing to 1.9 min.", "PBEsol+U DFPT Γ-point phonons, permittivity and Born charges with their ground state (44 atoms, 24 k-points, 96-point k-mesh for the field's response in a reduced basis, spin-polarised): 75 min on 16 vCPUs (AMD EPYC).", "Together these used 88 vCPU-hours."]}}